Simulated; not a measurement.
{"formula": "MgHg2Cd2Te5", "space_group": "I-4m2", "property": "surface energy and band edges", "of": {"face": "(0 0 1)", "terminations": ["half a plane of Hg, with Te at 1.63 Å and Hg at 3.26 Å beneath it as cut", "half a plane of Hg, with Te at 1.64 Å and Cd at 3.27 Å beneath it as cut"]}, "method": {"name": "r²SCAN+rVV10 on a slab, with HSE06 for the band edges that are marked so", "program": "dft", "known_error": "In our tests on ten faces, ionisation energies were on average 0.4 eV off in HSE06 and 0.8 in r²SCAN, and up to 1.1 and 1.7 too low (MgO), and seven faces' affinities 0.3 and 0.4 eV off on average, and up to 0.9 and 1.2; the surface energy is untested."}, "notes": ["The cut leaves half of one plane on each side, and a face that ends in a whole plane can have very different values.", "The cut breaks 9.4 Hg–Te (2.82 to 2.83 Å) bonds per nm², for the two new faces together.", "The slab's two sides differ, so its energy and stress are their means, and any pair of numbers is in the order of the terminations.", "The slab is bare and stoichiometric. A learned potential (PET-OMat) chose its cut and starting positions, from which r²SCAN+rVV10 relaxed it, with its middle held. A reconstruction may have been missed.", "The remaining notes are on the crystal's structure and ground state.", "The ground state's two gaps alone don't show whether spin–orbit coupling has inverted the bands.", "Without spin–orbit coupling, a narrow gap in r²SCAN+rVV10 of a compound of Sb, Te, Hg or Tl can be too wide as well as too narrow.", "With spin–orbit coupling a gap in r²SCAN+rVV10 is usually too narrow, unless the bands are inverted, so it needn't be nearer the real one than the gap without."], "caution": "Some of these results are doubtful; see the notes after them.", "structure": {"cell": {"a": 4.606, "c": 32.434}, "sites": [["Mg", "2a", 0, 0, 0], ["Hg", "4e", 0, 0, 0.1997], ["Cd", "4e", 0, 0, 0.401], ["Te", "2c", 0, 0.5, 0.25], ["Te", "4f", 0, 0.5, 0.0484], ["Te", "4f", 0, 0.5, 0.6491]], "relaxed_in": "r²SCAN+rVV10", "starting_structure": "a calculated one, made by putting other elements into a structure from the Materials Project or the Crystallography Open Database and relaxing it with the learned potential PET-OMat", "slab": {"atoms": 40, "thickness_A": 32.4, "surface_cell": {"a": 6.51, "b": 6.51, "gamma": 90.0}}}, "values": {"mean_surface_energy_J_per_m2": 0.23, "ionisation_energy_eV": [5.13, 5.18], "electron_affinity_eV": [4.47, 4.51], "ionisation_energy_hse06_eV": [5.32, 5.37], "electron_affinity_hse06_eV": [4.28, 4.32], "mean_tensile_surface_stress_averaged_over_directions_N_per_m": 0.3, "outer_atoms_move_out_from_slab_middle_A": [{"Hg": -1.4}, {"Hg": -1.41}]}, "ground_state": {"method": "r²SCAN+rVV10", "program": "dft", "energy_above_hull_meV_per_atom": 4, "magnetic_order": "none"}, "notes_on_the_results": {"notes": ["Relaxing moves Hg atoms by up to 1.4 Å, so the values are of a face that has rearranged, and may no longer end as it was cut.", "The values leave out spin–orbit coupling, which takes the crystal's gap from 0.66 to 0.43 eV, and can move both band edges. If it inverts the bands, the real face may have states that cross the gap."]}, "run_times": {"this_property": ["The learned potential PET-OMat, first guess at the structure, which DFT may not use (10 atoms): 8 s on 4 vCPUs (AMD EPYC).", "The learned potential PET-OMat, screening and relaxations of candidate slabs, 4 runs (at most 128 atoms): from 43 s (1 face) to 4.1 min (14 faces) on 16 vCPUs (AMD EPYC), summing to 6.5 min.", "r²SCAN+rVV10 single point, 12 runs: from 31 s (50 atoms, 3 k-points, cell with vacuum) to 4.8 min (50 atoms, 48 k-points, cell with vacuum) on 16 vCPUs, summing to 23 min.", "r²SCAN+rVV10 single point, 7 runs: from 28 s (10 atoms, 150 k-points) to 2.5 min (50 atoms, 7 k-points, cell with vacuum) on 4 vCPUs, summing to 7.6 min.", "r²SCAN+rVV10 relaxation in a fixed cell (20 atoms, 16 k-points, cell with vacuum, 5 steps): 1.7 min on 4 vCPUs (Intel Xeon 6975P-C).", "r²SCAN+rVV10 relaxation in a fixed cell, 4 runs (cell with vacuum): from 56 s (50 atoms, 4 k-points, 5 steps) to 3.4 min (80 atoms, 5 k-points, 5 steps) on 16 vCPUs (AMD EPYC), summing to 8.4 min.", "r²SCAN+rVV10 relaxation in a fixed cell (50 atoms, 5 k-points, cell with vacuum, 4 steps): 6 s on one H100 GPU.", "r²SCAN+rVV10 single point with band energies, 3 runs (cell with vacuum): from 2.8 min (40 atoms, 25 k-points, bands at 13 k-points) to 6.1 min (80 atoms, 7 k-points, bands at 13 k-points) on 16 vCPUs, summing to 13 min.", "r²SCAN+rVV10 single point with band energies, 2 runs (10 atoms, bands at 1 k-point): 13 s (49 k-points) and 18 s (81 k-points) on 4 vCPUs (AMD EPYC).", "HSE06 single point (10 atoms, 49 k-points): 24 s on 16 vCPUs (AMD EPYC).", "HSE06 single point (20 atoms, 9 k-points, cell with vacuum): 7.2 min on 16 vCPUs (AMD EPYC).", "HSE06 single point, 2 runs (50 atoms, cell with vacuum): 2.1 h (4 k-points) and 2.4 h (3 k-points) on 32 vCPUs.", "Together these used 162 vCPU-hours and 6 s of an H100.", "These runs were for 5 cuts of its faces together."]}}